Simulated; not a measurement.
{"formula": "ScTi3Ru4", "space_group": "Pmmm", "property": "Bader charges", "method": {"name": "r²SCAN, with Bader's analysis of the density", "program": "our DFT code", "known_error": "In our tests on over 100 crystals, our DFT code's and VASP's mean charges of an element differed by 0.01 e in the median, and by about 0.3 e at most, in perchlorates, where our DFT code's match a calculation with all the electrons."}, "notes": ["Sites are numbered by element in the order of the structure's list, and are given only where an element's atoms differ by 0.05 e or more.", "A Bader charge is not an oxidation state: in a salt it's usually smaller, and in an alloy it also counts how the atoms share the space.", "Our own script averages the atoms' charges, and gives any maximum of the density on a bond between two like atoms of a non-metal or metalloid to those atoms.", "Electrons between the atoms, as in an electride, count as an atom's unless the density has a maximum there."], "values": {"mean_charges_e": {"Sc": 1.49, "Ti": 1.44, "Ru": -1.45}, "charges_of_unlike_sites_e": {"Ru1": -1.51, "Ru2": -1.39, "Ru3": -1.45}, "mean_basin_volumes_Å3": {"Sc": 9.4, "Ti": 9.3, "Ru": 20.4}}, "structure": {"cell": {"a": 3.093, "b": 4.39, "c": 8.75}, "sites": [["Sc", "1a", 0, 0, 0], ["Ti", "1c", 0, 0, 0.5], ["Ti", "2r", 0, 0.5, 0.2515], ["Ru", "1f", 0.5, 0.5, 0], ["Ru", "1h", 0.5, 0.5, 0.5], ["Ru", "2s", 0.5, 0, 0.2606]], "relaxed_in": "r²SCAN", "starting_structure": "a calculated one from the Alexandria database"}, "ground_state": {"method": "r²SCAN", "program": "our DFT code", "energy_above_hull_meV_per_atom": 8, "magnetic_order": "none"}, "run_times": {"this_property": ["Our DFT code, r²SCAN single point with Bader charges (8 atoms, 704 k-points): 35 s on 4 vCPUs (AMD EPYC)."]}}